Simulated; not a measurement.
{"formula": "Y2Rh3Ge", "space_group": "R-3m", "property": "Bader charges", "method": {"name": "r²SCAN, with Bader's analysis of the density", "program": "our DFT code", "known_error": "In our tests on over 100 crystals, our DFT code's and VASP's mean charges of an element differed by 0.01 e in the median, and by about 0.3 e at most, in perchlorates, where our DFT code's match a calculation with all the electrons."}, "notes": ["A Bader charge is not an oxidation state: in a salt it's usually smaller, and in an alloy it also counts how the atoms share the space.", "Our own script averages the atoms' charges, and gives any maximum of the density on a bond between two like atoms of a non-metal or metalloid to those atoms.", "Electrons between the atoms, as in an electride, count as an atom's unless the density has a maximum there."], "values": {"mean_charges_e": {"Y": 1.61, "Rh": -1.01, "Ge": -0.18}, "mean_basin_volumes_Å3": {"Y": 14.8, "Rh": 20.1, "Ge": 16.1}}, "structure": {"cell": {"a": 5.571, "c": 11.824}, "sites": [["Y", "6c", 0, 0, 0.3705], ["Rh", "9d", 0.5, 0, 0.5], ["Ge", "3a", 0, 0, 0]], "relaxed_in": "r²SCAN", "starting_structure": "a calculated one from the Materials Project"}, "ground_state": {"method": "r²SCAN", "program": "our DFT code", "energy_above_hull_meV_per_atom": 0, "magnetic_order": "none"}, "run_times": {"this_property": ["Our DFT code, r²SCAN single point with Bader charges (6 atoms, 10×10×10 k-mesh): 14 s on 4 vCPUs (AMD EPYC)."]}}